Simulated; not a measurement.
{"material": "amorphous SiO₂/largely crystalline HfO₂ with an oxide layer of 75% Sc and 25% Al", "family": "dipole layers between amorphous silica and largely crystalline hafnia", "design": {"dopant": "Sc", "codopant": "Al", "share": 25}, "added_cations_1e14_per_cm2": {"Al": 1.81, "Sc": 5.44}, "method": "Learned potentials made this structure. NEP89 quenched the two films, and PET-MAD relaxed them, and then, with every mass set to 25 u, melted the middle of the stack at 5000 K, held it at 3200 K for 4.5 ps, cooled it to 1400 K in 9 ps and then to 100 K, and relaxed it. r²SCAN at 500 eV (PAW, Γ point, dipole correction) then relaxed it for up to 12 steps, towards 0.12 eV/Å. Atoms tagged 0 stayed where the potentials put them, and those tagged 2 moved as one body. The undoped stacks' and crystalline oxides' values were calculated beforehand in the DFT code, with the same PAW files. A threshold shift is the vacuum step of a blank, which is the same stack with a layer of HfO₂, less this stack's.", "check_against_measurements": "This method missed its check: for six elements, differences between mean shifts were 0.32 V off, where 0.25 was allowed and predicting no change gives 0.44. That supports a large change's direction, and not its size. The other quantities are unchecked. Measured with Al alone, in other stacks: +40 mV for each 10¹⁴/cm² (Suarez-Segovia et al., IEEE Electron Device Letters), and +0.12 V for 0.56 nm of its oxide (Zheng et al., IEEE Transactions on Electron Devices, 2022). Measured with Sc alone, in other stacks: −0.05 V for a whole film of its oxide, with fixed charge taken out (Adachi et al., ECS Transactions 11(4), 157, 2007).", "limits": "There is no silicon channel, gate metal or fixed charge, and the layer was put at the interface by hand. The potentials have no explicit long-range electrostatics. PET-MAD's energies favour large dipoles more than r²SCAN's do, so it probably exaggerates differences between layers. The slab's free faces can set its gap. The melt's height is fixed by an assumed volume for each oxide, which the added thickness mostly repeats.", "note": "This is one small glass. Its step scatters from glass to glass by 0.6 to 1.2 V, depending on the layer, so only the mean of many is a prediction. A state's shares are as the DFT code divides it among the atoms, and another division would give other shares.", "zero_of_the_shifts": "The blank only adds HfO₂ to HfO₂, which should shift nothing, yet its vacuum step lies 0.26 ± 0.05 V from that of the stack with no layer, for an unknown cause. So the zero of these shifts is unsure by about that much, and those from the blank were mostly more negative than the measured ones. This layer's mean shift is negative from the blank and positive from the stack with no layer, so the calculation doesn't show which way it moves a threshold.", "threshold_shift_of_all_cells_V": {"mean": -0.063, "standard_error": 0.067, "cells": 127, "mean_from_the_stack_with_no_layer": 0.198}, "r2SCAN": {"vacuum_step_hafnia_less_silica_eV": -1.802, "slab_gap_eV": 4.367, "highest_filled_state_shares": {"O": 0.95, "Si": 0.03, "Hf": 0.0, "Sc": 0.02, "Al": 0.0}, "lowest_empty_state_shares": {"O": 0.28, "Si": 0.0, "Hf": 0.07, "Sc": 0.64, "Al": 0.0}, "threshold_shift_V": 1.068, "largest_force_left_eV_per_angstrom": 0.088, "dopants": {"Al": {"effective_coordination_number": 3.89, "oxygen_bond_angstrom": 1.763, "share_of_its_oxygens_on_Si": 0.29, "share_of_its_oxygens_on_Hf": 0.71}, "Sc": {"effective_coordination_number": 4.46, "oxygen_bond_angstrom": 2.044, "share_of_its_oxygens_on_Si": 0.37, "share_of_its_oxygens_on_Hf": 0.58}}, "Si_O_Si_bridges": 44, "oxygens_on_one_Si": 8, "O_O_bonds": 0}, "structure_from_the_learned_potentials": {"cell_angstrom": [10.5, 10.5, 29.0], "elements": "O O Si O O O O O O O Si O O O Si Si O O Si Si O O Si Si O O Si O Si Si O Si Si Si Si Si O Si Si O Si O Si O O O O O Si O O O O O O Si O O O O O O O Si O O Si O O O O O O Hf Hf Hf O O O Hf O O O O O Hf O O O Hf Hf Hf O O O Hf O O O O O Hf O O O O O O O Hf O O O O Hf O Hf O O Hf Hf O O O Hf O O O O O Hf O Hf Hf Hf Hf O Hf O O O Hf O Hf O Sc O Al O Al O Sc Sc O O O O O Sc O O Sc O Sc", "tags": "10100010110100101111011010000011100011111111101011110000100000100001011122112221211122111112122221211212212122121111121221112222222111121112222111111111111111111111", "positions_angstrom": [[8.377, 8.868, 10.21], [10.096, 2.97, 6.299], [10.047, 0.689, 10.817], [10.276, 7.886, 8.422], [8.275, 9.634, 7.778], [0.673, 5.413, 7.54], [7.938, 3.531, 10.595], [6.567, 9.819, 5.634], [1.113, 6.333, 9.968], [1.054, 7.479, 13.365], [7.968, 6.648, 6.648], [7.852, 1.462, 14.077], [10.433, 0.871, 7.843], [6.603, 4.826, 8.64], [6.934, 6.834, 12.376], [10.237, 1.318, 6.288], [3.854, 3.7, 13.27], [6.992, 10.233, 12.226], [6.583, 0.622, 13.55], [2.131, 5.498, 10.888], [8.426, 7.992, 5.792], [3.574, 2.094, 11.289], [4.709, 2.847, 12.175], [3.906, 7.888, 8.198], [3.357, 6.416, 11.383], [9.047, 0.356, 5.664], [1.273, 0.52, 8.674], [5.052, 3.951, 6.818], [8.095, 9.594, 6.166], [8.754, 8.41, 8.73], [10.196, 5.418, 14.366], [4.092, 7.888, 11.374], [3.101, 2.691, 9.87], [2.573, 0.771, 6.134], [4.541, 2.48, 7.269], [5.128, 10.182, 6.299], [3.363, 8.888, 12.403], [1.002, 5.903, 13.52], [8.245, 9.327, 11.766], [7.041, 6.041, 13.775], [6.73, 4.556, 10.295], [5.564, 7.63, 12.033], [3.569, 4.39, 14.686], [2.682, 4.239, 10.051], [1.234, 5.062, 12.169], [2.347, 10.496, 7.57], [5.517, 1.737, 12.998], [4.578, 6.407, 8.049], [9.182, 2.748, 9.99], [8.789, 1.149, 9.833], [7.15, 5.921, 11.044], [5.498, 3.861, 11.151], [7.896, 7.128, 8.217], [5.435, 1.147, 6.981], [3.135, 2.264, 6.473], [9.962, 4.317, 7.261], [9.59, 10.234, 12.04], [4.354, 2.448, 8.875], [2.32, 7.533, 7.959], [6.473, 6.124, 6.29], [8.878, 5.3, 6.538], [1.109, 0.936, 5.453], [4.118, 8.349, 9.774], [0.96, 6.769, 8.434], [9.624, 3.639, 8.708], [4.681, 8.892, 7.184], [5.628, 5.337, 7.441], [1.867, 1.923, 9.211], [3.78, 10.468, 5.375], [3.566, 0.136, 16.125], [2.149, 5.264, 14.58], [0.713, 10.323, 10.026], [5.767, 5.63, 21.615], [7.021, 2.128, 23.196], [8.648, 3.728, 18.193], [6.068, 2.126, 19.477], [8.49, 5.632, 21.801], [5.767, 2.128, 21.614], [5.729, 0.379, 23.571], [2.823, 7.238, 17.438], [5.728, 7.384, 23.57], [1.954, 0.37, 19.771], [1.893, 7.105, 19.342], [1.896, 3.798, 19.578], [0.475, 3.88, 23.562], [9.606, 7.38, 22.089], [9.247, 0.204, 16.297], [9.907, 7.344, 19.917], [9.742, 5.531, 17.99], [3.506, 0.39, 18.316], [8.689, 0.368, 18.282], [7.024, 9.126, 23.196], [7.032, 4.073, 19.357], [3.242, 2.131, 21.81], [5.77, 9.125, 21.613], [9.604, 3.88, 22.088], [0.475, 0.379, 23.563], [7.088, 6.154, 16.922], [8.491, 9.129, 21.802], [4.536, 3.964, 19.908], [7.17, 7.166, 19.47], [4.354, 7.383, 22.1], [7.672, 9.134, 18.065], [8.171, 7.378, 23.619], [2.916, 3.88, 23.622], [1.846, 5.261, 17.488], [5.728, 3.882, 23.571], [0.541, 2.626, 15.2], [8.169, 3.88, 23.615], [1.766, 9.129, 23.196], [9.829, 3.823, 19.954], [0.474, 7.38, 23.563], [2.122, 1.933, 17.755], [8.884, 3.952, 16.13], [5.735, 5.746, 19.537], [4.66, 2.187, 18.06], [0.802, 2.03, 19.514], [0.518, 5.624, 21.606], [4.783, 5.29, 15.132], [1.768, 5.628, 23.195], [7.023, 5.63, 23.196], [4.472, 5.648, 17.803], [4.668, 0.389, 20.009], [7.187, 0.405, 19.796], [9.605, 0.381, 22.09], [3.239, 9.132, 21.81], [2.915, 0.381, 23.625], [3.24, 5.632, 21.809], [0.514, 2.128, 21.608], [8.171, 0.379, 23.618], [4.356, 0.381, 22.102], [9.926, 0.351, 19.922], [8.704, 7.406, 18.085], [0.996, 9.007, 19.56], [6.142, 9.121, 19.504], [4.356, 3.882, 22.099], [2.59, 9.085, 18.199], [3.329, 3.761, 18.112], [4.695, 7.476, 19.945], [0.516, 9.125, 21.608], [8.488, 2.129, 21.802], [1.768, 2.13, 23.194], [2.914, 7.38, 23.624], [0.664, 5.517, 19.462], [5.957, 10.164, 14.719], [8.336, 5.867, 15.209], [5.252, 9.802, 17.826], [5.44, 6.283, 16.35], [10.272, 8.997, 17.975], [5.027, 9.625, 16.073], [7.481, 2.018, 17.889], [9.124, 1.958, 15.393], [0.574, 4.435, 15.931], [1.205, 10.284, 14.775], [4.579, 7.844, 16.228], [1.717, 7.84, 15.967], [8.161, 7.923, 12.553], [3.171, 3.345, 15.883], [10.434, 9.069, 15.918], [9.984, 2.176, 17.993], [10.377, 2.301, 11.092], [2.099, 1.44, 15.663], [9.15, 7.527, 16.04], [2.318, 8.782, 14.07]]}, "structure_after_r2SCAN": {"cell_angstrom": [10.5, 10.5, 29.0], "elements": "O O Si O O O O O O O Si O O O Si Si O O Si Si O O Si Si O O Si O Si Si O Si Si Si Si Si O Si Si O Si O Si O O O O O Si O O O O O O Si O O O O O O O Si O O Si O O O O O O Hf Hf Hf O O O Hf O O O O O Hf O O O Hf Hf Hf O O O Hf O O O O O Hf O O O O O O O Hf O O O O Hf O Hf O O Hf Hf O O O Hf O O O O O Hf O Hf Hf Hf Hf O Hf O O O Hf O Hf O Sc O Al O Al O Sc Sc O O O O O Sc O O Sc O Sc", "tags": "10100010110100101111011010000011100011111111101011110000100000100001011122112221211122111112122221211212212122121111121221112222222111121112222111111111111111111111", "positions_angstrom": [[8.383, 8.861, 10.204], [10.096, 2.97, 6.299], [10.058, 0.698, 10.816], [10.276, 7.886, 8.422], [8.275, 9.634, 7.778], [0.673, 5.413, 7.54], [7.932, 3.514, 10.593], [6.567, 9.819, 5.634], [1.115, 6.351, 9.962], [1.05, 7.599, 13.155], [7.968, 6.648, 6.648], [7.904, 1.642, 13.805], [10.433, 0.871, 7.843], [6.603, 4.826, 8.64], [6.952, 6.861, 12.3], [10.237, 1.318, 6.288], [3.798, 3.783, 13.125], [6.996, 10.306, 12.098], [6.635, 0.744, 13.396], [2.158, 5.517, 10.846], [8.426, 7.992, 5.792], [3.545, 2.108, 11.254], [4.687, 2.903, 12.09], [3.906, 7.888, 8.198], [3.379, 6.444, 11.342], [9.047, 0.356, 5.664], [1.273, 0.52, 8.674], [5.052, 3.951, 6.818], [8.095, 9.594, 6.166], [8.754, 8.41, 8.73], [10.214, 5.572, 14.24], [4.118, 7.912, 11.32], [3.083, 2.705, 9.833], [2.573, 0.771, 6.134], [4.541, 2.48, 7.269], [5.128, 10.182, 6.299], [3.439, 8.946, 12.337], [1.014, 6.033, 13.388], [8.243, 9.358, 11.734], [7.002, 6.046, 13.684], [6.757, 4.569, 10.272], [5.599, 7.65, 11.93], [3.558, 4.535, 14.508], [2.701, 4.264, 9.998], [1.248, 5.082, 12.111], [2.347, 10.496, 7.57], [5.492, 1.81, 12.927], [4.578, 6.407, 8.049], [9.184, 2.745, 9.985], [8.802, 1.143, 9.825], [7.223, 5.934, 10.997], [5.49, 3.916, 11.092], [7.896, 7.128, 8.217], [5.435, 1.147, 6.981], [3.135, 2.264, 6.473], [9.962, 4.317, 7.261], [9.596, 10.238, 12.035], [4.354, 2.448, 8.875], [2.32, 7.533, 7.959], [6.473, 6.124, 6.29], [8.878, 5.3, 6.538], [1.109, 0.936, 5.453], [4.125, 8.39, 9.742], [0.96, 6.769, 8.434], [9.624, 3.639, 8.708], [4.681, 8.892, 7.184], [5.628, 5.337, 7.441], [1.845, 1.944, 9.184], [3.78, 10.468, 5.375], [3.595, 0.242, 15.849], [2.167, 5.44, 14.458], [0.731, 10.332, 10.038], [5.815, 5.749, 21.336], [7.07, 2.247, 22.918], [8.656, 3.844, 17.946], [6.092, 2.236, 19.206], [8.538, 5.751, 21.523], [5.816, 2.248, 21.335], [5.778, 0.498, 23.292], [2.851, 7.355, 17.188], [5.776, 7.504, 23.292], [1.99, 0.498, 19.51], [1.917, 7.235, 19.084], [1.924, 3.901, 19.326], [0.523, 4.0, 23.284], [9.654, 7.5, 21.81], [9.208, 0.329, 16.033], [9.948, 7.454, 19.642], [9.796, 5.636, 17.682], [3.526, 0.508, 18.047], [8.702, 0.479, 18.025], [7.072, 9.246, 22.918], [7.055, 4.187, 19.108], [3.29, 2.25, 21.532], [5.818, 9.245, 21.334], [9.652, 4.0, 21.81], [0.524, 0.499, 23.285], [7.091, 6.248, 16.749], [8.54, 9.249, 21.524], [4.573, 4.086, 19.639], [7.214, 7.285, 19.249], [4.402, 7.502, 21.822], [7.693, 9.24, 17.824], [8.219, 7.498, 23.34], [2.964, 4.0, 23.344], [1.876, 5.388, 17.278], [5.776, 4.002, 23.293], [0.581, 2.783, 15.007], [8.217, 4.0, 23.336], [1.815, 9.248, 22.917], [9.857, 3.955, 19.678], [0.522, 7.499, 23.285], [2.14, 2.035, 17.487], [8.869, 4.056, 15.893], [5.783, 5.867, 19.252], [4.684, 2.3, 17.797], [0.829, 2.144, 19.229], [0.566, 5.744, 21.328], [4.781, 5.438, 14.891], [1.816, 5.747, 22.916], [7.071, 5.75, 22.917], [4.497, 5.76, 17.543], [4.698, 0.508, 19.737], [7.217, 0.521, 19.535], [9.653, 0.5, 21.812], [3.288, 9.252, 21.532], [2.964, 0.5, 23.347], [3.288, 5.751, 21.53], [0.563, 2.248, 21.33], [8.219, 0.498, 23.339], [4.404, 0.5, 21.823], [9.963, 0.482, 19.652], [8.735, 7.532, 17.866], [1.032, 9.141, 19.284], [6.166, 9.235, 19.241], [4.404, 4.002, 21.82], [2.621, 9.205, 17.941], [3.367, 3.877, 17.872], [4.725, 7.593, 19.66], [0.565, 9.245, 21.33], [8.536, 2.249, 21.523], [1.817, 2.249, 22.916], [2.962, 7.5, 23.345], [0.709, 5.631, 19.187], [6.1, 10.285, 14.592], [8.365, 5.976, 15.048], [5.278, 9.925, 17.572], [5.469, 6.405, 16.099], [10.279, 9.158, 17.724], [5.056, 9.734, 15.835], [7.502, 2.138, 17.642], [9.169, 2.098, 15.153], [0.561, 4.572, 15.793], [1.189, 10.438, 14.578], [4.602, 7.963, 15.981], [1.704, 7.976, 15.762], [8.148, 7.97, 12.552], [3.212, 3.484, 15.704], [10.391, 9.217, 15.668], [10.003, 2.307, 17.709], [10.379, 2.31, 11.09], [2.143, 1.586, 15.384], [9.123, 7.675, 15.831], [2.295, 8.909, 13.916]]}, "run_times": ["melt and quench of 2 cells with the learned potential PET-MAD, 64 runs (164 atoms): 2,057 to 5,938 s each on 4 vCPUs (AMD EPYC, Intel Xeon).", "r²SCAN relaxation, 128 runs (164 atoms): 103 to 852 s each on 16 vCPUs (AMD EPYC, Intel Xeon).", "HSE06 single point, 4 runs (164 atoms): 403 to 654 s each on 16 vCPUs (AMD EPYC)."]}